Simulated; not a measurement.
{"formula": "GdCuSi", "space_group": "P6_3/mmc", "property": "band gap", "method": {"name": "HSE06, without phonons or spin–orbit coupling", "program": "dft", "known_error": "In our tests HSE06 closed several narrow gaps, of up to 0.3 eV, and an optical one of 0.75 eV. A zero can also be false where the real crystal has a lower symmetry."}, "notes": ["The remaining notes are on the crystal's structure and ground state.", "r²SCAN can choose the wrong magnetic order in a metal."], "caution": "The crystal's structure or ground state is in some doubt; see the notes after the results.", "values": {"band_gap_eV": 0.0}, "structure": {"cell": {"a": 4.092, "c": 7.911}, "sites": [["Gd", "2a", 0, 0, 0], ["Cu", "2c", "1/3", "2/3", 0.25], ["Si", "2d", "1/3", "2/3", 0.75]], "relaxed_in": "r²SCAN", "starting_structure": "a calculated one from the Materials Project"}, "ground_state": {"method": "r²SCAN", "program": "dft", "energy_above_hull_meV_per_atom": 0, "band_gap_eV": 0.0, "magnetic_order": "ferromagnetic", "kind_of_order_is_decided_in_this_method": false}, "notes_on_the_results": {"notes": ["Neither spin has a gap at the Fermi level in HSE06.", "The remaining notes are on the crystal's structure and ground state.", "Learned potentials relaxed some other structures of this formula and put them higher, and DFT didn't calculate them, so one may still be lower.", "The magnetic order is undecided, since the lowest states are too close to rank with confidence."]}, "run_times": {"this_property": ["HSE06 single point with band energies, 2 runs (6 atoms, 196 k-points, bands at 7 k-points, spin-polarised): 2.8 to 3.0 min each on 16 vCPUs (AMD EPYC).", "PBEsol+U single point, 2 runs (6 atoms, 32 k-points, spin-polarised): 4 to 5 s each on 4 vCPUs (AMD EPYC).", "PBEsol+U search for the lowest filling of the orbitals (6 atoms, 32 k-points, spin-polarised, light settings): 4 s on 4 vCPUs (AMD EPYC).", "Together these used 94 vCPU-minutes."]}}